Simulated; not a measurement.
{"formula": "SrCuRuO6", "space_group": "C2", "property": "relaxed structure and formation energy", "method": {"name": "r²SCAN", "program": "dft", "known_error": "On oxides and halides in our tests, it missed measured formation enthalpies by 0.07 eV per atom and volumes by 1% on average. Its competing phases and elements may have used any of our builds. Put on one zero, their energies agreed within 0.13 meV per atom in nine of ten, but about one magnetic run in fifty ended in another state."}, "notes": ["A learned potential took the relaxation's first steps, and DFT finished it. No distortion of lower symmetry was looked for, except any that an order of spins or orbitals brings, so the crystal may be unstable against one.", "The hull is built from a list of measured and predicted phases of these elements, in the same method. Most of those were relaxed by a learned potential and then loosely by DFT, which in a few left the potential's cell as it was.", "In our tests the cohesive energies of 22 transition metals missed by 0.4 eV per atom on average, and a compound carries its elements' errors in proportion.", "A label such as O1 counts that element's sites, in the structure's order.", "The formation energy is relative to fcc Sr (ferromagnetic in r²SCAN, unlike the real metal; the moments lower that metal by about 8 meV per Sr atom), fcc Cu, hcp Ru and O₂ molecules.", "Our list of phases has no other structure of this formula, so none was compared.", "The calculation leaves out spin–orbit coupling, which is strong on Ru, and can change or remove the moments, and with them the order and any gap.", "r²SCAN can choose the wrong magnetic order, or give one to a crystal that really has none."], "caution": "Some of these results are doubtful; see the notes after them.", "structure": {"cell": {"a": 5.398, "b": 8.536, "c": 5.233, "beta": 94.99}, "sites": [["Sr", "2a", 0, 0, 0], ["Cu", "2b", 0, 0.6947, 0.5], ["Ru", "2b", 0, 0.3512, 0.5], ["O", "4c", 0.1151, 0.5367, 0.7014], ["O", "4c", 0.1596, 0.2449, 0.7494], ["O", "4c", 0.193, 0.8477, 0.6678]], "relaxed_in": "r²SCAN", "before_relaxation": {"source": "a calculated one from the Alexandria database", "space_group": "C2", "cell": {"a": 5.476, "b": 8.697, "c": 5.267, "beta": 94.81}, "sites": [["Sr", "2a", 0, 0, 0], ["Cu", "2b", 0, 0.6927, 0.5], ["Ru", "2b", 0, 0.35, 0.5], ["O", "4c", 0.1135, 0.5342, 0.7034], ["O", "4c", 0.1595, 0.2416, 0.7501], ["O", "4c", 0.1917, 0.8457, 0.6693]]}}, "values": {"formation_energy_eV_per_atom": -1.289, "energy_above_hull_meV_per_atom": 117, "cohesive_energy_eV_per_atom": 4.51, "band_gap_eV": 0.07, "gap_is_direct": true, "least_direct_gap_eV": 0.07, "density_g_per_cm3": 4.81, "volume_Å3_per_atom": 13.35, "magnetic_order": "ferromagnetic", "kind_of_order_is_decided_in_this_method": false, "net_moment_μB_per_formula_unit": 1.0, "dimensions_of_bonding": 3, "is_polar": true, "nearest_neighbours_Å": {"Ru–O": 1.75, "Cu–O": 1.79, "Sr–O": 2.47}, "neighbours": {"Sr": "8 O (6 at 2.47 to 2.65 and 2 at 3.07 Å)", "Cu": "6 O (2 at 1.79, 2 at 1.85 and 2 at 2.38 Å)", "Ru": "6 O (2 at 1.75, 2 at 1.94 and 2 at 1.97 Å) [RuO₆ octahedron, uneven bonds, angles 73 to 118°]", "O1": "1 Cu at 1.79 Å, 1 Ru at 1.97 Å (Cu–O–Ru 102°) and 1 Sr at 2.51 Å", "O2": "1 Ru at 1.75 Å, 1 Cu at 2.38 Å and 2 Sr at 2.65 and 3.07 Å", "O3": "1 Cu at 1.85 Å, 1 Ru at 1.94 Å (Cu–O–Ru 105°) and 1 Sr at 2.47 Å"}, "shortest_distances_of_other_pairs_Å": {"Cu–Ru": 2.93, "Sr–Cu": 3.69, "Sr–Ru": 3.81}, "lowest_mixture_of_other_formulas": [{"formula": "SrRu2O6", "space_group": "P-31m", "share_of_atoms": 0.5, "formation_energy_eV_per_atom": -1.666, "structure_is_from": "the Materials Project"}, {"formula": "SrCu2O4", "space_group": "I4_1/a", "share_of_atoms": 0.389, "formation_energy_eV_per_atom": -1.467, "structure_is_by_analogy": true}, {"formula": "O2", "space_group": "C2/m", "share_of_atoms": 0.111, "formation_energy_eV_per_atom": -0.028, "structure_is_from": "the Materials Project"}], "energy_above_that_mixture_meV_per_atom": 117}, "notes_on_the_results": {"notes": ["Through its 8 O, Sr shares edges with 2 Cu and 2 Ru, and corners with 4 Sr, 4 Cu and 4 Ru. Through its 6 O, Cu shares edges with 2 Sr and 3 Ru, and corners with 4 Sr. Through its 6 O, Ru shares edges with 2 Sr and 3 Cu, and corners with 4 Sr.", "The magnetic order is undecided, since the lowest states are too close to rank with confidence.", "The gap depends on the order: in r²SCAN and on the same k-points, another state, with opposed spins and no net moment, has a gap of 0.32 eV.", "The band gap is direct, at the zone-boundary point k = (0, 1, 0). Both edges of the gap belong to the majority spin. Here k is in the reciprocal axes of the conventional cell.", "Without a U, the gap in r²SCAN of a compound with moments on an open d shell can be several times too narrow."]}, "run_times": {"relaxation_and_ground_state": ["The learned potential PET-MAD, first guess at the structure, which DFT may not use (9 atoms): 9 s on 4 vCPUs (AMD EPYC).", "r²SCAN single point, 7 runs (9 atoms): from 13 s (240 k-points, light settings) to 27 s (240 k-points, spin-polarised, light settings) on 4 vCPUs (AMD EPYC), summing to 2.7 min.", "r²SCAN single point, 15 runs (spin-polarised): from 9 s (18 atoms, 120 k-points, light settings) to 2.2 min (36 atoms, 240 k-points) on 16 vCPUs, summing to 6.5 min.", "r²SCAN relaxation (9 atoms, 300 k-points, spin-polarised, 9 steps): 30 s on 16 vCPUs (AMD EPYC).", "r²SCAN single point with band energies, 2 runs (9 atoms, 960 k-points, spin-polarised): 29 s (bands at 30 k-points) and 50 s (bands at 513 k-points) on 16 vCPUs (AMD EPYC).", "Together these used 2.4 vCPU-hours."]}}